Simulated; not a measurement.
{"reaction": "Fe(mmp)3 → Fe(mmp)2 + mmp", "what": "Loss of mmp from tris(1-methoxy-2-methyl-2-propoxo)iron as a radical, in the gas", "ligands": {"mmp": "1-methoxy-2-methyl-2-propoxo"}, "about": "Each species is calculated as one uncharged molecule in vacuum, in its lowest form found, whatever its form in a real solid, liquid or vapour. Molecules are chosen to fill series, and some have never been made.", "series": ["Loss of mmp from M(mmp)3 as a radical, in the gas", "Loss of X from FeX3 as a radical, in the gas"], "method": {"program": "The DFT code, in Gaussian basis sets, with all electrons and scalar relativity (X2C).", "structures": "Shapes, conformers and spins were searched with the learned potential OrbMol-v2. The lowest few of each spin were then relaxed in PBE0-D3(BJ), which also gave the harmonic vibrations. That used x2c-TZVPPall on C and H, and the energies' basis on other atoms.", "energies": "Single points on those structures, each with a search for lower electronic states, in x2c-TZVPPall (quadruple zeta from K on) with added diffuse functions, and with no counterpoise correction. Open shells are unrestricted, and so is a singlet where that lowers it. Each species has the spin that is lowest in ωB97M-V, which is the main method. ωB97M(2) is a double hybrid. Its second-order term can fail badly for a partly filled d shell, above all in the first row.", "thermal_terms": "An ideal gas at 1 bar, of rigid rotors with PBE0-D3(BJ)'s unscaled harmonic vibrations. The entropy of modes under about 100 cm⁻¹ is damped by Grimme's formula. Only one conformer counts, so entropies and free energies of floppy molecules are rough. All the methods share these terms, and the spin–orbit shift.", "charges_and_bond_orders": "Intrinsic charges and spin populations come from the DFT code's own form of intrinsic atomic orbitals, and bond orders are Wiberg–Mayer indices in similar orbitals.", "spin_orbit_coupling": "Only degenerate radicals' first-order lowering is counted, from their PBE0 orbitals, or for a free atom from the DFT code's built-in PBE atom."}, "check_against_measurements": "This reaction counts as unchecked, as the check had too few cases like it. On 30 measured transition metals' bond enthalpies (nearly all to F, Cl or methyl, and none of them to Zr or Hf), ωB97M-V is off by a mean of 18 kJ/mol (4.8%), and passes the marks that were set beforehand.", "check_of_the_search": "Of 139 random reactions that were searched again, with 2.5 times the effort and other random starts, 0 of 263 species and 2 of 32 saddles came out over 4 kJ/mol lower. The largest fall in a barrier was 41 kJ/mol (13%). The reaction enthalpies moved by a mean of 0.1 kJ/mol (0.04%). That leaves out 1 whose repeat hadn't ended.", "products_less_reactants": {"enthalpy_at_298_K_kJ_per_mol": {"ωB97M-V": 257.4, "PBE0-D3(BJ)": 251.0, "r²SCAN-D4": 279.6, "ωB97M(2)": 267.9}, "agreement": "The 4 values agree on its sign. They span 29 kJ/mol, or 11% of ωB97M-V's.", "its_parts_kJ_per_mol": {"ωB97M-V electronic energy": 268.3, "spin–orbit shift": 0.0, "PBE0-D3(BJ) zero-point energy": -12.3, "heating to 298 K": 1.3}, "PBE0-D3(BJ)_entropy_at_298_K_J_per_mol_K": 221, "ωB97M-V_Gibbs_energy_at_1_bar_kJ_per_mol": {"298 K": 192, "500 K": 145, "700 K": 99}, "D3(BJ)_dispersion's_part_of_PBE0's_value_kJ_per_mol": 36.6}, "the_broken_bond_in_PBE0-D3(BJ)": {"ligand": "mmp", "binds": "by 1 of its 2 possible donor atoms", "distances_Å": {"Fe–O": [1.832, 2.756]}, "sum_of_those_bonds'_orders": 0.65, "relaxed_force_constant_N_per_m": 207, "ligand's_intrinsic_charge_e": -0.59, "ligand's_Bader_charge_e": -0.64, "electronic_energy_to_part_the_unrelaxed_fragments_kJ_per_mol": 354, "their_relaxation_afterwards_kJ_per_mol": {"the rest": -75, "the ligand": -17}}, "ceilings_on_the_rate": {"method": "A rough ceiling, as no path was searched: the equilibrium constant, times the rate at which the two products would rejoin if every collision of hard spheres 5 Å across did so, and at most kT/h. A barrier to rejoining, a change of spin or the need to line up makes the real rate lower, perhaps by powers of ten. It's the forward rate alone, in the high-pressure limit, so a small molecule at a reactor's pressure can be far slower, and a surface far faster. The rates aren't checked against measurements, and an error of 10 kJ/mol changes one 8-fold at 300 °C. The methods share their entropies, whose error can be tenfold too, and isn't in the spread.", "200 °C": {"log10_of_the_rate_per_s": {"ωB97M-V": -7.1, "PBE0-D3(BJ)": -6.4, "r²SCAN-D4": -9.5, "ωB97M(2)": -8.2}, "spread_across_methods_in_powers_of_ten": 3.2, "in_ωB97M-V": {"set_by": "the products' parting", "ΔH_kJ_per_mol": 256, "log10_of_the_prefactor_of_exp(−ΔH/RT)_per_s": 21.2}}, "300 °C": {"log10_of_the_rate_per_s": {"ωB97M-V": -2.1, "PBE0-D3(BJ)": -1.5, "r²SCAN-D4": -4.1, "ωB97M(2)": -3.0}, "spread_across_methods_in_powers_of_ten": 2.6, "in_ωB97M-V": {"set_by": "the products' parting", "ΔH_kJ_per_mol": 255, "log10_of_the_prefactor_of_exp(−ΔH/RT)_per_s": 21.1}}, "400 °C": {"log10_of_the_rate_per_s": {"ωB97M-V": 1.4, "PBE0-D3(BJ)": 1.9, "r²SCAN-D4": -0.3, "ωB97M(2)": 0.6}, "spread_across_methods_in_powers_of_ten": 2.2, "in_ωB97M-V": {"set_by": "the products' parting", "ΔH_kJ_per_mol": 254, "log10_of_the_prefactor_of_exp(−ΔH/RT)_per_s": 21.1}}}, "species": [{"species": "Fe(mmp)3", "name": "tris(1-methoxy-2-methyl-2-propoxo)iron", "formula": "C15H33FeO6", "spin": "sextet", "⟨S²⟩_in_ωB97M-V": 8.759, "spins_tried": ["doublet", "quartet", "sextet"], "electronic_energies_of_other_low_spins_over_this_one_kJ_per_mol": {"quartet": {"ωB97M-V": 51.4, "PBE0-D3(BJ)": 56.4, "r²SCAN-D4": 41.0, "ωB97M(2)": 27.3}}, "starts_relaxed": {"by the learned potential": 74, "by DFT, until clearly higher": 5}, "in_PBE0-D3(BJ)": {"bonds_to_the_centre": [{"ligand": "mmp", "count": 1, "binds": "by 2 of its 2 possible donor atoms", "distances_Å": {"Fe–O": [1.869, 2.188]}, "sum_of_those_bonds'_orders": 0.71, "ligand's_intrinsic_charge_e": -0.58}, {"ligand": "mmp", "count": 1, "binds": "by 1 of its 2 possible donor atoms", "distances_Å": {"Fe–O": [1.832, 2.756]}, "sum_of_those_bonds'_orders": 0.65, "relaxed_force_constant_N_per_m": 207, "ligand's_intrinsic_charge_e": -0.59}, {"ligand": "mmp", "count": 1, "binds": "by 2 of its 2 possible donor atoms", "distances_Å": {"Fe–O": [1.875, 2.206]}, "sum_of_those_bonds'_orders": 0.71, "ligand's_intrinsic_charge_e": -0.57}], "angles_degrees": {"O–Fe–O": [79, 80, 86, 93, 95, 103, 109, 111, 139, 160]}, "centre's_charge_e": {"intrinsic": 1.73, "Bader": 1.87}, "centre's_intrinsic_spin_population": 4.17, "dipole_moment_D": 1.48, "highest_filled_level_eV": -6.29, "orbital_gap_eV": 4.69, "zero_point_energy_kJ_per_mol": 1254.9, "entropy_at_298_K_J_per_mol_K": 765, "strongest_harmonic_infrared_bands_[cm⁻¹,km/mol]": [[1005, 204], [1014, 174], [1142, 174], [1212, 341], [3124, 163]], "atoms_Å": "Fe 0.000 0.000 0.000; O 0.915 -0.090 -1.627; C 0.216 -0.016 -2.833; C 0.646 -1.155 -3.747; C 0.488 1.332 -3.496; C -1.281 -0.160 -2.542; O -1.549 0.648 -1.403; C -2.893 0.589 -0.961; H 0.086 -1.156 -4.686; H 0.492 -2.112 -3.245; H 1.707 -1.055 -3.980; H 0.134 2.143 -2.858; H 1.562 1.452 -3.645; H -0.006 1.410 -4.467; H -1.898 0.175 -3.383; H -1.525 -1.200 -2.297; H -2.954 1.201 -0.063; H -3.166 -0.440 -0.719; H -3.555 0.989 -1.735; O -0.413 1.242 1.282; C 0.297 2.288 1.863; C 1.032 1.770 3.097; C -0.675 3.394 2.252; C 1.287 2.845 0.848; O 2.071 1.782 0.364; C 2.902 2.160 -0.702; H 1.582 2.569 3.600; H 0.309 1.351 3.797; H 1.734 0.984 2.816; H -0.159 4.245 2.704; H -1.397 3.005 2.971; H -1.222 3.740 1.373; H 1.925 3.618 1.299; H 0.731 3.298 0.015; H 2.322 2.617 -1.510; H 3.669 2.869 -0.366; H 3.374 1.259 -1.089; O -1.060 -1.525 0.265; C -0.604 -2.511 1.139; C -1.251 -3.841 0.783; C -0.926 -2.129 2.582; C 0.903 -2.630 0.941; O 1.446 -1.316 1.021; C 2.825 -1.272 0.709; H -1.049 -4.091 -0.260; H -2.331 -3.763 0.912; H -0.887 -4.653 1.418; H -0.591 -2.895 3.286; H -0.455 -1.179 2.839; H -2.005 -2.007 2.687; H 1.112 -3.038 -0.055; H 1.379 -3.261 1.700; H 3.160 -0.254 0.888; H 2.985 -1.536 -0.340; H 3.372 -1.964 1.356"}}, {"species": "Fe(mmp)2", "name": "bis(1-methoxy-2-methyl-2-propoxo)iron", "formula": "C10H22FeO4", "spin": "quintet", "⟨S²⟩_in_ωB97M-V": 6.018, "spins_tried": ["singlet", "triplet", "quintet"], "electronic_energies_of_other_low_spins_over_this_one_kJ_per_mol": {"triplet": {"ωB97M-V": 36.5, "PBE0-D3(BJ)": 55.8, "r²SCAN-D4": 33.0, "ωB97M(2)": 10.3}}, "starts_relaxed": {"by the learned potential": 46, "by DFT, until clearly higher": 6}, "in_PBE0-D3(BJ)": {"bonds_to_the_centre": [{"ligand": "mmp", "count": 2, "binds": "by 2 of its 2 possible donor atoms", "distances_Å": {"Fe–O": [1.854, 2.197]}, "sum_of_those_bonds'_orders": 0.65, "ligand's_intrinsic_charge_e": -0.63}], "angles_degrees": {"O–Fe–O": [80, 100, 180]}, "centre's_charge_e": {"intrinsic": 1.27, "Bader": 1.37}, "centre's_intrinsic_spin_population": 3.71, "dipole_moment_D": 0.01, "highest_filled_level_eV": -5.43, "orbital_gap_eV": 5.06, "zero_point_energy_kJ_per_mol": 834.0, "entropy_at_298_K_J_per_mol_K": 603, "strongest_harmonic_infrared_bands_[cm⁻¹,km/mol]": [[656, 185], [1007, 328], [1153, 239], [1211, 244], [1250, 136]], "atoms_Å": "Fe 0.000 0.000 0.000; O -0.256 -1.633 -0.840; C -0.559 -2.756 -0.074; C -0.044 -4.009 -0.769; C -2.070 -2.852 0.134; C 0.146 -2.633 1.282; O -0.080 -1.312 1.760; C 0.572 -1.008 2.975; H -0.557 -4.128 -1.724; H -0.214 -4.908 -0.171; H 1.025 -3.913 -0.967; H -2.563 -2.868 -0.838; H -2.349 -3.755 0.683; H -2.434 -1.983 0.686; H 1.226 -2.783 1.157; H -0.234 -3.356 2.012; H 1.646 -1.207 2.897; H 0.416 0.053 3.163; H 0.153 -1.603 3.791; O 0.257 1.633 0.839; C 0.558 2.756 0.072; C 0.045 4.009 0.768; C 2.068 2.852 -0.141; C -0.151 2.632 -1.282; O 0.073 1.312 -1.760; C -0.583 1.008 -2.973; H 0.561 4.129 1.722; H -1.023 3.913 0.969; H 0.214 4.908 0.169; H 2.431 1.983 -0.694; H 2.346 3.755 -0.691; H 2.565 2.868 0.830; H 0.228 3.355 -2.014; H -1.230 2.783 -1.154; H -1.656 1.207 -2.893; H -0.165 1.603 -3.791; H -0.426 -0.053 -3.162"}}, {"species": "mmp", "name": "1-methoxy-2-methyl-2-propoxyl radical", "formula": "C5H11O2", "smiles": "COCC(C)(C)[O]", "spin": "doublet", "⟨S²⟩_in_ωB97M-V": 0.755}], "run_times": ["search over shapes, conformers and spins, with the learned potential OrbMol-v2, 3 runs (18 to 55 atoms): 52 to 716 s each on 4 vCPUs (AMD EPYC, Intel Xeon).", "PBE0-D3(BJ) relaxations and vibrations, in the DFT code (55 atoms): 3,736 s on 32 vCPUs (AMD EPYC).", "single points in four functionals, with PBE0's charges and bond orders, in the DFT code, 2 runs (55 atoms): 748 to 768 s each on 32 vCPUs (AMD EPYC).", "PBE0-D3(BJ) relaxations and vibrations, in the DFT code (37 atoms): 8,003 s on 16 vCPUs (Intel Xeon).", "single points in four functionals, with PBE0's charges and bond orders, in the DFT code, 2 runs (37 atoms): 760 to 931 s each on 16 vCPUs (AMD EPYC).", "PBE0-D3(BJ) relaxations and vibrations, in the DFT code (18 atoms): 111 s on 8 vCPUs (AMD EPYC).", "single points in four functionals, with PBE0's charges and bond orders, in the DFT code (18 atoms): 78 s on 8 vCPUs (AMD EPYC).", "PBE0-D3(BJ) single points of the two unrelaxed fragments, in the DFT code (37 atoms): 66 s on 16 vCPUs (AMD EPYC)."]}